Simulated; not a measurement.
{"formula": "Sc3HfZr2", "space_group": "Pmmn", "property": "orbital make-up of the electronic states", "method": {"name": "r²SCAN, with Löwdin's projections of the states", "program": "our DFT code", "known_error": "In our tests on 61 crystals, our DFT code and VASP agreed within 0.05 eV on a centre and 1 point on a share nine times in ten, but another choice of orbitals often changes a share by 10 to 60% of itself, and typically moves a centre by 0.1 eV, or by 0.3 for an early metal's d and 0.7 for a metal's p."}, "notes": ["Our DFT code projects the states on free atoms' orbitals, made orthogonal by Löwdin's method, and our own script averages over energy, so counts and shares are approximate.", "A shell's centre is the mean energy of the middle 80% of its filled states, over all its element's atoms, and its marks are the means around their 10% and 90% points. Its count includes its share of the bonds, so a formally empty shell has one too.", "Energies are from the Fermi level, and states are counted down to −17 eV. A shell may have gaps between its marks, so its centre is a mean and needn't be a level. Weight in a distant band can pull a mark far out, and the centre too.", "Densities of states are of both spins, and are converged to about 5%, except beside narrow peaks and in dips. Those at the Fermi level are averaged over about 0.1 eV, so beside a steep edge they take in its tail.", "The rest of the states lies in shells that aren't named, such as most elements' outer s, or in no orbital, as between the atoms. Most metals' empty p shells aren't projected on, so their neighbours' counts and shares take in part of that weight.", "The d shell of Sc is wide enough to take in part of the neighbours' states, so its weight in the filled states and at the Fermi level can be too high.", "These states are calculated without spin–orbit coupling, which would split Hf 5d."], "values": {"filled_shells": {"Sc 3d": {"electrons_per_atom": 1.8, "centre_eV": -1.06, "lower_mark_eV": -2.4, "upper_mark_eV": -0.2}, "Hf 5d": {"electrons_per_atom": 3.1, "centre_eV": -1.29, "lower_mark_eV": -2.4, "upper_mark_eV": -0.3}, "Zr 4d": {"electrons_per_atom": 3.2, "centre_eV": -1.29, "lower_mark_eV": -2.5, "upper_mark_eV": -0.3}}, "states_at_the_fermi_level_per_eV_per_atom": 1.24, "mean_states_per_eV_per_atom_in_ranges_from_the_fermi_level": {"−1.5 to 0 eV": 1.21, "−0.3 to 0 eV": 1.12, "0 to 0.3 eV": 1.43, "0 to 1.5 eV": 1.45}, "shares_at_the_fermi_level_percent": {"Sc 3d": 44, "Zr 4d": 25, "Hf 5d": 13, "the rest": 18}, "states_at_the_fermi_level_per_eV_per_atom_of_its_element": {"Sc 3d": 1.08, "Hf 5d": 0.94, "Zr 4d": 0.94}}, "structure": {"origin_choice": 2, "cell": {"a": 4.496, "b": 9.736, "c": 6.532}, "sites": [["Sc", "2a", 0.25, 0.25, 0.1338], ["Sc", "4e", 0.25, 0.5846, 0.1366], ["Hf", "2a", 0.25, 0.25, 0.6129], ["Zr", "4e", 0.25, 0.5834, 0.6127]], "relaxed_in": "r²SCAN", "starting_structure": "a calculated one from the Alexandria database"}, "ground_state": {"method": "r²SCAN", "program": "our DFT code", "energy_above_hull_meV_per_atom": 82, "magnetic_order": "none"}, "notes_on_the_results": {"notes": ["Within 1.5 eV of the Fermi level the density of states, per eV and atom and averaged over about 0.1 eV, is highest (1.76) at +0.35 eV. Within 1.5 eV of the Fermi level it is lowest (0.92) at the lower end of that range."]}, "run_times": {"this_property": ["Our DFT code, r²SCAN single point with density of states (12 atoms, 192 k-points, 1,050-point k-mesh for the density of states): 54 s on 16 vCPUs (Intel Xeon)."]}}